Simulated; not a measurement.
{"formula": "C10H16N2O4", "space_group": "P2_1", "property": "band gap", "method": {"name": "HSE06, without phonons or spin–orbit coupling, but for the values that name the coupling", "program": "dft", "known_error": "In our tests on crystals of molecules or rare-gas atoms, HSE06's gap was 2 to 4.6 eV narrower than our G₀W₀'s and 3.8 narrower than one measured band gap, though 0.3 above one edge of absorption."}, "notes": ["The nitrate ion also absorbs light near 4.1 eV, by an excitation within the ion, which a band gap leaves out (in water at 303 nm: Holliman et al., 2017, Sci. Rep. 7, 11105).", "Coordinates of k are in the reciprocal axes of the conventional cell."], "values": {"band_gap_eV": 4.68, "gap_type": "indirect", "valence_top_at": "zone-boundary point k = (0.5, 0, −0.5)", "conduction_bottom_at": "Γ", "least_direct_gap_eV": 4.77, "least_direct_gap_at": "Γ", "band_gap_with_spin_orbit_eV": 4.68}, "structure": {"cell": {"a": 5.451, "b": 6.715, "c": 15.384, "beta": 96.41}, "sites": [["C", "2a", 0.0246, 0, 0.4413], ["C", "2a", 0.0412, 0.3001, 0.1604], ["C", "2a", 0.0578, 0.3841, 0.0788], ["C", "2a", 0.0671, 0.4153, 0.7189], ["C", "2a", 0.1386, 0.8685, 0.9868], ["C", "2a", 0.1723, 0.7003, 0.8223], ["C", "2a", 0.1945, 0.256, 0.7774], ["C", "2a", 0.1885, 0.62, 0.7313], ["C", "2a", 0.3504, 0.7661, 0.9704], ["C", "2a", 0.3669, 0.682, 0.8885], ["H", "2a", 0.03, 0.721, 0.3828], ["H", "2a", 0.0596, 0.9266, 0.5043], ["H", "2a", 0.1143, 0.6153, 0.5552], ["H", "2a", 0.0857, 0.7242, 0.6862], ["H", "2a", 0.12, 0.1092, 0.7598], ["H", "2a", 0.1284, 0.9288, 0.2717], ["H", "2a", 0.1663, 0.2842, 0.8454], ["H", "2a", 0.1255, 0.9371, 0.0499], ["H", "2a", 0.193, 0.3158, 0.2119], ["H", "2a", 0.1959, 0.0629, 0.4234], ["H", "2a", 0.2228, 0.4641, 0.0666], ["H", "2a", 0.2511, 0.3152, 0.6145], ["H", "2a", 0.3928, 0.255, 0.7721], ["H", "2a", 0.4668, 0.7262, 0.6802], ["H", "2a", 0.5047, 0.7519, 0.0211], ["H", "2a", 0.4663, 0.1061, 0.125], ["O", "2a", 0.2168, 0.4898, 0.3726], ["O", "2a", 0.3858, 0.9574, 0.6259], ["O", "2a", 0.434, 0.6015, 0.7097], ["O", "2a", 0.4614, 0.7277, 0.4235], ["N", "2a", 0.0718, 0.3515, 0.6253], ["N", "2a", 0.431, 0.5573, 0.3903]], "relaxed_in": "r²SCAN+rVV10", "starting_structure": "a measured one from the Crystallography Open Database"}, "ground_state": {"method": "r²SCAN+rVV10", "program": "dft", "energy_above_hull_meV_per_atom": 271, "band_gap_eV": 3.77, "magnetic_order": "none"}, "notes_on_the_results": {"notes": ["Spin–orbit coupling doesn't change the gap in r²SCAN on this structure, and so is taken not to change HSE06's.", "The remaining notes are on the crystal's structure and ground state.", "Its volume ends 5% smaller than in the measured structure from which it began. The calculation leaves out thermal and zero-point expansion."]}, "run_times": {"this_property": ["HSE06 single point with band energies (64 atoms, 18 k-points, bands at 6 k-points): 55 s on 32 vCPUs (Intel Xeon).", "r²SCAN single point, 2 runs (64 atoms): 13 s (24 k-points) and 54 s (72 k-points) on 16 vCPUs (Intel Xeon).", "r²SCAN single point with band energies, 2 runs (64 atoms, 24 k-points): 25 s (bands at 22 k-points) and 62 s (bands at 55 k-points) on 16 vCPUs (Intel Xeon).", "r²SCAN+SOC single point with band energies (64 atoms, 24 k-points, with a search for the band edges over many further k-points): 4.8 min on 16 vCPUs (AMD EPYC).", "Together these used 2.5 vCPU-hours.", "Of these, the runs added for a study of the band edges with spin–orbit coupling (methods run: r²SCAN, r²SCAN+SOC) used 2.0 vCPU-hours.", "A calculation may also rest on runs that weren't added for it."]}}